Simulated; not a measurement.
{"formula": "MoO3", "space_group": "Pc", "property": "orbital make-up of the electronic states", "method": {"name": "r²SCAN+rVV10, with Löwdin's projections of the states", "program": "our DFT code", "known_error": "In our tests on 61 crystals, our DFT code and VASP agreed within 0.05 eV on a centre and 1 point on a share nine times in ten, but another choice of orbitals often changes a share by 10 to 60% of itself, and typically moves a centre by 0.1 eV, or by 0.3 for an early metal's d and 0.7 for a metal's p."}, "notes": ["Our DFT code projects the states on free atoms' orbitals, made orthogonal by Löwdin's method, and our own script averages over energy, so counts and shares are approximate.", "A shell's centre is the mean energy of the middle 80% of its filled states, over all its element's atoms, and its marks are the means around their 10% and 90% points. Its count includes its share of the bonds, so a formally empty shell has one too.", "What a shell has below the lowest energy that is counted, as in the 2s bands of N, O and F, is left out, so its count can be short.", "Energies are from the valence-band top, and states are counted down to −12 eV. A shell may have gaps between its marks, so its centre is a mean and needn't be a level. Weight in a distant band can pull a mark far out, and the centre too.", "The shares of the highest filled and the lowest empty state are means over any states that are degenerate with them. Those within 0.3 eV can differ, since a flatter band nearby can outweigh that state.", "The rest of the states lies in shells that aren't named, such as most elements' outer s, or in no orbital, as between the atoms. Most metals' empty p shells aren't projected on, so their neighbours' counts and shares take in part of that weight.", "The remaining notes are on the crystal's structure and ground state.", "The gap in r²SCAN+rVV10 is typically 20 to 30% too narrow, by our tests."], "caution": "The crystal's structure or ground state is in some doubt; see the notes after the results.", "structure": {"cell": {"a": 8.181, "b": 4.887, "c": 5.328, "beta": 108.12}, "sites": [["Mo", "2a", 0, 0.2286, 0], ["Mo", "2a", 0.5009, 0.2693, 0.7111], ["O", "2a", 0.1972, 0.0832, 0.0931], ["O", "2a", 0.3978, 0.507, 0.939], ["O", "2a", 0.5168, 0.0232, 1.016], ["O", "2a", 0.7051, 0.3889, 0.8134], ["O", "2a", 0.8939, 0.0226, 0.1845], ["O", "2a", 1.023, 0.4658, 0.7001]], "relaxed_in": "r²SCAN+rVV10", "starting_structure": "a calculated one from the Materials Project"}, "values": {"filled_shells": {"Mo 4d": {"electrons_per_atom": 3.3, "centre_eV": -4.67, "lower_mark_eV": -6.2, "upper_mark_eV": -2.7}, "O 2p": {"electrons_per_atom": 4.7, "centre_eV": -2.97, "lower_mark_eV": -5.6, "upper_mark_eV": -1.0}}, "shares_within_0.3_eV_of_the_valence_band_top_percent": {"O 2p": 98, "Mo 4d": 1, "the rest": 1}, "shares_within_0.3_eV_of_the_conduction_band_bottom_percent": {"Mo 4d": 69, "O 2p": 29, "the rest": 2}, "shares_of_the_highest_filled_state_percent": {"O 2p": 99, "the rest": 1}, "shares_of_the_lowest_empty_state_percent": {"Mo 4d": 70, "O 2p": 29, "the rest": 1}}, "ground_state": {"method": "r²SCAN+rVV10", "program": "our DFT code", "energy_above_hull_meV_per_atom": 81, "magnetic_order": "none"}, "notes_on_the_results": {"notes": ["The remaining notes are on the crystal's structure and ground state.", "The crystal's relaxation moved far from the starting structure.", "Started from a learned potential's guess instead, DFT relaxes the crystal into another form, with space group Pc and 12.95 Å³ per atom, which is 64 meV per atom lower.", "The crystal lies 81 meV per atom above another structure of this formula, in space group P2_1/c.", "Another structure of this formula, a measured one (COD 9014987) in space group Pnma, lies 57 meV per atom below the crystal."]}, "run_times": {"this_property": ["Our DFT code, r²SCAN+rVV10 single point with density of states (16 atoms, 100 k-points, 924-point k-mesh for the density of states): 63 s on 16 vCPUs (AMD EPYC)."]}}